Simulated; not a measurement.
{"formula": "Ba6PdAg3", "space_group": "P2_1/c", "property": "Bader charges", "method": {"name": "r²SCAN, with Bader's analysis of the density", "program": "our DFT code", "known_error": "In our tests on over 100 crystals, our DFT code's and VASP's mean charges of an element differed by 0.01 e in the median, and by about 0.3 e at most, in perchlorates, where our DFT code's match a calculation with all the electrons."}, "notes": ["Sites are numbered by element in the order of the structure's list, and are given only where an element's atoms differ by 0.05 e or more.", "A Bader charge is not an oxidation state: in a salt it's usually smaller, and in an alloy it also counts how the atoms share the space.", "Our own script averages the atoms' charges, and gives any maximum of the density on a bond between two like atoms of a non-metal or metalloid to those atoms.", "Electrons between the atoms, as in an electride, count as an atom's unless the density has a maximum there."], "caution": "The crystal's structure or ground state is in some doubt; see the notes after the results.", "structure": {"cell": {"a": 8.091, "b": 8.867, "c": 14.246, "beta": 122.81}, "sites": [["Ba", "4e", 0.093, 0.0461, 0.2434], ["Ba", "4e", 0.2392, 0.6878, 0.0742], ["Ba", "4e", 0.3845, 0.1726, 0.0674], ["Pd", "2a", 0, 0, 0], ["Ag", "2d", 0.5, 0, 0.5], ["Ag", "4e", 0.3085, 0.1119, 0.7583]], "relaxed_in": "r²SCAN", "starting_structure": "a calculated one from the Alexandria database"}, "values": {"mean_charges_e": {"Ba": 1.02, "Pd": -1.68, "Ag": -1.47}, "charges_of_unlike_sites_e": {"Ag1": -1.39, "Ag2": -1.51}, "mean_basin_volumes_Å3": {"Ba": 38.4, "Pd": 43.2, "Ag": 52.0}}, "ground_state": {"method": "r²SCAN", "program": "our DFT code", "energy_above_hull_meV_per_atom": 46, "magnetic_order": "ferromagnetic", "kind_of_order_is_decided_in_this_method": false}, "notes_on_the_results": {"notes": ["The remaining notes are on the crystal's structure and ground state.", "The magnetic order is undecided, since a rougher run with opposed spins, which are slight within the atomic spheres, ended near or below parallel spins and wasn't followed up. DFT often gives a metal weak moments that the real one lacks, so this one's may not be real."]}, "run_times": {"this_property": ["Our DFT code, r²SCAN single point with Bader charges (20 atoms, 120 k-points, spin-polarised): 3.0 min on 16 vCPUs (Intel Xeon)."]}}